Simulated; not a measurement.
{"formula": "Mg3Sn2O7", "space_group": "Cmc2_1", "property": "refractive index and optical absorption", "method": {"name": "r²SCAN by independent particles, moved to HSE06's gap, without excitons, local fields, phonons or spin–orbit coupling", "program": "dft", "known_error": "In our tests on 54 crystals with direct gaps over 1.2 eV, it missed the refractive index measured below the gap by 3% on average, while Abbe numbers were about a quarter too high, and absorption near the edge was often only half the measured."}, "notes": ["The remaining notes are on the crystal's structure and ground state.", "The gap in r²SCAN is typically 20 to 30% too narrow, by our tests."], "values": {"refractive_index_at_long_wavelengths": 1.84, "electronic_permittivity": 3.4, "refractive_index_at_589_nm": 1.88, "refractive_index_at_589_nm_by_polarisation": {"along a": 1.88, "along b": 1.88, "along c": 1.87}, "birefringence_at_long_wavelengths": 0.004, "birefringence_at_589_nm": 0.005, "abbe_number": 38, "onset_of_direct_absorption_at_1_per_μm_eV": 4.33, "onset_above_band_gap_eV": 0.09, "onset_of_direct_absorption_at_10_per_μm_eV": 5.13, "direct_absorption_at_589_nm_per_μm": 0, "efficiency_of_an_ideal_solar_cell_0.5_μm_thick_by_direct_absorption_percent": 0.0}, "structure": {"cell": {"a": 18.393, "b": 5.312, "c": 5.421}, "sites": [["Mg", "4a", 0, 0.2394, 0], ["Mg", "8b", 0.2002, 0.2651, 0.0958], ["Sn", "8b", 0.1054, 0.2523, 0.5374], ["O", "4a", 0, 0.1225, 0.625], ["O", "8b", 0.077, 0.411, 0.2026], ["O", "8b", 0.1371, 0.0691, 0.8491], ["O", "8b", 0.2075, 0.3806, 0.4626]], "relaxed_in": "r²SCAN", "starting_structure": "a calculated one from the Alexandria database"}, "ground_state": {"method": "r²SCAN", "program": "dft", "energy_above_hull_meV_per_atom": 70, "magnetic_order": "none"}, "notes_on_the_results": {"notes": ["Every transition is moved up by 0.92 eV, which makes the least direct gap 4.31 eV, as in HSE06. The band gap in HSE06 is 4.24 eV, and without phonons nothing is absorbed between the two.", "The transition across r²SCAN's least direct gap, at Γ, is allowed: its Kane energy 2|p|²/m is 2.79 eV, as a mean over polarisations (5.0 along a, 0.00 along b and 3.4 along c). That is summed over the 3 transitions within about 0.03 eV of the lowest. Another strong transition lies only 0.05 eV higher, and isn't counted.", "The polarisations' onsets lie close together: their spread, from where one reaches 1 per μm to where all do, is 0.04 eV.", "Up to 11 eV, the mean ε₂, smoothed, has peaks of 2.2 at 7.9 eV and 4.1 at 10.4 eV.", "The onsets share the error of HSE06's gap. In our tests on crystals other than halides to which it gave 4 to 6 eV, HSE06 missed 14 measured band gaps by 0.4 eV on average, nearly always too narrow, and 28 edges of absorption by as much, either way."]}, "run_times": {"this_property": ["HSE06 single point with band energies, 2 runs (24 atoms, 36 k-points): 56 s (bands at 4 k-points) and 1.7 min (bands at 1 k-point) on 16 vCPUs.", "r²SCAN single point with independent-particle optics, 2 runs (24 atoms, 72 k-points): 41 s (1 k-point for the optics, 36 empty bands) and 12 min (62 empty bands) on 4 vCPUs (AMD EPYC).", "Together these used 94 vCPU-minutes."]}}